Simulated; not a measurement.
{"formula": "AgAlGeSe4", "space_group": "I-4", "property": "band gap", "method": {"name": "HSE06, without phonons or spin–orbit coupling, but for the values that name the coupling", "program": "dft", "known_error": "In our tests on 80 compounds of Cu or Ag, HSE06 missed the measured gap by 0.35 eV on average, and was usually too narrow."}, "notes": ["HSE06's band edges were sought on its k-mesh, at points where the ground state's bands lie at or near their edges, and where its own levels pointed to a narrower gap. So a place that symmetry doesn't fix is usually taken from those bands, and is only rough.", "Coordinates of k are in the reciprocal axes of the conventional cell."], "structure": {"cell": {"a": 5.79, "c": 10.365}, "sites": [["Ag", "2a", 0, 0, 0], ["Al", "2c", 0, 0.5, 0.25], ["Ge", "2b", 0, 0, 0.5], ["Se", "8g", 0.223, 0.2377, 0.6389]], "relaxed_in": "r²SCAN+rVV10", "starting_structure": "a calculated one, made by putting other elements into a structure from the Materials Project or the Crystallography Open Database and relaxing it with the learned potential PET-OMat"}, "values": {"band_gap_eV": 2.46, "gap_type": "indirect", "valence_top_at": "near k = (0.04, 0.65, 0)", "conduction_bottom_at": "zone-boundary point k = (0, 0, 1)", "least_direct_gap_eV": 2.51, "least_direct_gap_at": "Γ", "band_gap_with_spin_orbit_eV": 2.45}, "measured": ["Measured on AgAlGeSe4 (phase not stated): band gap 2.02 eV.", "Measured on AgAlGeSe4 (phase not stated): optical gap 2.02 eV (298 K)."], "ground_state": {"method": "r²SCAN+rVV10", "program": "dft", "energy_above_hull_meV_per_atom": 0, "band_gap_eV": 1.8, "magnetic_order": "none"}, "notes_on_the_results": {"notes": ["The gap with spin–orbit coupling is HSE06's, less the 0.01 eV that the coupling takes from the gap in r²SCAN on this structure."]}, "run_times": {"this_property": ["HSE06 single point with band energies (7 atoms, 4×4×4 k-mesh, bands at 4 k-points): 39 s on 16 vCPUs (AMD EPYC).", "r²SCAN single point, 2 runs (7 atoms): 7 s (4×4×4 k-mesh) and 15 s (245 k-points) on 4 vCPUs (AMD EPYC).", "r²SCAN single point with band energies, 2 runs (7 atoms, 4×4×4 k-mesh): 11 s (bands at 22 k-points) and 17 s (bands at 63 k-points) on 4 vCPUs (AMD EPYC).", "r²SCAN+SOC single point with band energies (7 atoms, 4×4×4 k-mesh, with a search for the band edges over many further k-points): 22 s on 16 vCPUs (AMD EPYC).", "Together these used 20 vCPU-minutes.", "Of these, the runs added for a study of the band edges with spin–orbit coupling (methods run: r²SCAN, r²SCAN+SOC) used 9.2 vCPU-minutes.", "A calculation may also rest on runs that weren't added for it."]}}